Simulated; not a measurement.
{"reaction": "MgI2 + H2O → MgI(OH) + HI", "what": "Exchange of I in magnesium diiodide with H2O, in the gas", "ligands": {"OH": "hydroxo"}, "about": "Each species is calculated as one uncharged molecule in vacuum, in its lowest form found, whatever its form in a real solid, liquid or vapour. Molecules are chosen to fill series, and some have never been made.", "series": ["Exchange of I in MI2 with H2O, in the gas", "Exchange of X in MgX2 with H2O, in the gas"], "method": {"program": "The DFT code, in Gaussian basis sets, with all electrons and scalar relativity (X2C).", "structures": "Shapes, conformers and spins were searched with the learned potential OrbMol-v2. The lowest few of each spin were then relaxed in PBE0-D3(BJ), which also gave the harmonic vibrations. That used x2c-TZVPPall on C and H, and the energies' basis on other atoms.", "energies": "Single points on those structures, each with a search for lower electronic states, in x2c-TZVPPall (quadruple zeta from K on) with added diffuse functions, and with no counterpoise correction. Open shells are unrestricted, and so is a singlet where that lowers it. Each species has the spin that is lowest in ωB97M-V, which is the main method. ωB97M(2) is a double hybrid.", "CCSD(T)": "On restricted Hartree–Fock orbitals, in x2c-TZVPPall, plus MP2's change on going to x2c-QZVPPall with added diffuse functions. Hf to Hg instead have cc-pwCVTZ-PP and cc-pwCVQZ-PP, with core potentials. The valence is correlated, with any shells just under it, and the rest is frozen. It isn't extrapolated to a complete basis.", "thermal_terms": "An ideal gas at 1 bar, of rigid rotors with PBE0-D3(BJ)'s unscaled harmonic vibrations. The entropy of modes under about 100 cm⁻¹ is damped by Grimme's formula. Only one conformer counts, so entropies and free energies of floppy molecules are rough. All the methods share these terms, and the spin–orbit shift.", "charges_and_bond_orders": "Intrinsic charges and spin populations come from the DFT code's own form of intrinsic atomic orbitals, and bond orders are Wiberg–Mayer indices in similar orbitals.", "spin_orbit_coupling": "Its shift is that of self-consistent two-component PBE0, in a triple-zeta basis with spin–orbit core potentials on heavy atoms. A light degenerate radical has its first-order lowering instead, and a free F, Cl or Br atom has its hydride's shift plus that lowering (an atom's from the DFT code's built-in PBE atom)."}, "check_against_measurements": "This reaction counts as unchecked, as the check had too few cases like it. On 30 measured exchange enthalpies (nearly all the mean, per ligand, of replacing all of a centre's halides, methyls or hydrides with HF or water), ωB97M-V is off by a mean of 5 kJ/mol (11%), and passes the marks that were set beforehand.", "check_of_the_search": "Of 139 random reactions that were searched again, with 2.5 times the effort and other random starts, 0 of 263 species and 2 of 32 saddles came out over 4 kJ/mol lower. The largest fall in a barrier was 41 kJ/mol (13%). The reaction enthalpies moved by a mean of 0.1 kJ/mol (0.04%). That leaves out 1 whose repeat hadn't ended.", "products_less_reactants": {"enthalpy_at_298_K_kJ_per_mol": {"ωB97M-V": 76.9, "PBE0-D3(BJ)": 86.9, "r²SCAN-D4": 78.1, "ωB97M(2)": 81.6, "CCSD(T)": 73.4}, "agreement": "The 5 values agree on its sign. They span 14 kJ/mol, or 18% of ωB97M-V's.", "its_parts_kJ_per_mol": {"ωB97M-V electronic energy": 90.9, "spin–orbit shift": -0.2, "PBE0-D3(BJ) zero-point energy": -14.0, "heating to 298 K": 0.2}, "PBE0-D3(BJ)_entropy_at_298_K_J_per_mol_K": 17, "ωB97M-V_Gibbs_energy_at_1_bar_kJ_per_mol": {"298 K": 72, "500 K": 67, "700 K": 62}, "D3(BJ)_dispersion's_part_of_PBE0's_value_kJ_per_mol": 2.1}, "barrier": {"path": "One step, in the reactant's spin, in which one molecule of the co-reactant binds to the centre, and passes a hydrogen to the leaving ligand's donor atom. No other mechanism was searched, and one may be faster. Any complex of the two reactants isn't calculated here. Where a Lewis acid meets a base such as NH3 or H2O, the barrier from their complex can be higher by 100 kJ/mol or more.", "no_result": "The learned potential OrbMol-v2 found a saddle point, but neither PBE0-D3(BJ) nor ωB97M-V gave one from it that joins these reactants and products. That doesn't show that there is none."}, "species": [{"species": "MgI2", "name": "magnesium diiodide", "formula": "I2Mg", "spin": "singlet", "starts_relaxed": {"by the learned potential": 8, "by DFT, until clearly higher": 3}, "in_PBE0-D3(BJ)": {"bonds_to_the_centre": [{"ligand": "I", "count": 2, "distances_Å": {"Mg–I": 2.528}, "bond_order": 0.49, "relaxed_force_constant_N_per_m": 143, "ligand's_intrinsic_charge_e": -0.71}], "angles_degrees": {"I–Mg–I": [180]}, "centre's_charge_e": {"intrinsic": 1.43, "Bader": 1.6}, "dipole_moment_D": 0.0, "highest_filled_level_eV": -7.78, "orbital_gap_eV": 5.86, "zero_point_energy_kJ_per_mol": 4.6, "entropy_at_298_K_J_per_mol_K": 306, "strongest_harmonic_infrared_bands_[cm⁻¹,km/mol]": [[462, 135]], "atoms_Å": "Mg 0.000 0.000 0.000; I 2.365 -0.214 0.868; I -2.365 0.214 -0.868"}}, {"species": "H2O", "name": "water", "formula": "H2O", "smiles": "O", "spin": "singlet"}, {"species": "MgI(OH)", "name": "hydroxoiodomagnesium", "formula": "HIMgO", "spin": "singlet", "starts_relaxed": {"by the learned potential": 24, "by DFT, until clearly higher": 3}, "in_PBE0-D3(BJ)": {"bonds_to_the_centre": [{"ligand": "I", "count": 1, "distances_Å": {"Mg–I": 2.534}, "bond_order": 0.52, "relaxed_force_constant_N_per_m": 141, "ligand's_intrinsic_charge_e": -0.72}, {"ligand": "OH", "count": 1, "distances_Å": {"Mg–O": 1.765}, "bond_order": 0.31, "relaxed_force_constant_N_per_m": 184, "ligand's_intrinsic_charge_e": -0.88}], "angles_degrees": {"I–Mg–O": [177]}, "centre's_charge_e": {"intrinsic": 1.6, "Bader": 1.69}, "dipole_moment_D": 1.58, "highest_filled_level_eV": -7.63, "orbital_gap_eV": 6.08, "zero_point_energy_kJ_per_mol": 33.3, "entropy_at_298_K_J_per_mol_K": 306, "strongest_harmonic_infrared_bands_[cm⁻¹,km/mol]": [[121, 46], [166, 117], [272, 18], [810, 168], [4073, 99]], "atoms_Å": "Mg 0.000 0.000 0.000; I -0.957 -0.795 -2.207; O 0.744 0.533 1.509; H 0.696 0.916 2.374"}}, {"species": "HI", "name": "hydrogen iodide", "formula": "HI", "smiles": "I", "spin": "singlet"}], "run_times": ["search over shapes, conformers and spins, with the learned potential OrbMol-v2, 4 runs (2 to 4 atoms): 9 to 13 s each on 4 vCPUs (AMD EPYC).", "PBE0-D3(BJ) relaxations and vibrations, in the DFT code, 4 runs (2 to 4 atoms): 7 to 166 s each on 4 vCPUs (AMD EPYC).", "single points in four functionals, with PBE0's charges and bond orders, in the DFT code, 4 runs (2 to 4 atoms): 8 to 46 s each on 4 vCPUs (AMD EPYC).", "PBE0 single points without and with spin–orbit coupling, in the DFT code, 4 runs (2 to 4 atoms): 3 to 6 s each on 4 vCPUs (AMD EPYC).", "CCSD(T) in a triple-zeta basis, and MP2 in a quadruple-zeta one, in the DFT code, 2 runs (3 to 4 atoms): 9 to 19 s each on 8 vCPUs (AMD EPYC).", "CCSD(T) in a triple-zeta basis, and MP2 in a quadruple-zeta one, in the DFT code, 2 runs (2 to 3 atoms): 3 s each on 4 vCPUs (AMD EPYC).", "search for the saddle point, with the learned potential OrbMol-v2 (6 atoms): 78 s on 4 vCPUs (AMD EPYC).", "PBE0-D3(BJ) saddle search and vibrations, in the DFT code (6 atoms): 330 s on 4 vCPUs (AMD EPYC).", "ωB97M-V saddle search, relaxations and vibrations, in the DFT code (6 atoms): 581 s on 8 vCPUs (AMD EPYC)."]}